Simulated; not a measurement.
{"material": "amorphous Si₅₄P₂₉Ba₁₇ oxide", "family": "silicate glasses and oxynitrides", "design": {"base": "Si", "second": "P", "second_percent": 29, "third": "Ba", "third_percent": 17, "fourth": null, "fourth_percent": 0, "nitrogen": 0}, "nominal_atomic_percent": {"Ba": 5.71, "O": 66.39, "P": 9.75, "Si": 18.15}, "method": "One cell of this glass, which learned potentials quenched from the melt and DFT then relaxed. One cell's values scatter about the glass's. Springs kept the hot anions from pairing. So fast a quench leaves more disorder than a real glass has, and the composition may really crystallise or unmix. VASP then calculated the cells in r²SCAN+rVV10 at one k-point, without spin. A cell counts as relaxed if no force is over 0.15 eV/Å. A learned potential proposes how the ions follow a strain or a field, and directions in which it slides are pinned. That can leave one cell's modulus a fifth too high. The moduli are Voigt's averages, an upper bound. Neighbours are counted within 1.32 times the cation's usual distance to its three nearest anions, and their means are over the cations. The mean bond length averages each kind of bond's median. The formation energy is from the elements' crystals and molecules, whose runs had their own cutoff and k-meshes, with no correction. The electrons' responses are plain r²SCAN's. The spectrum is of independent electrons on a finer mesh, with the empty bands raised by HSE06's shift. Tauc's line is fitted where α is 30,000 to 200,000 per cm, and no gap is given where it ends well below the cells' lowest transitions. The index is at 633 nm, from ε∞ in a finite field, with that spectrum's dispersion.", "check_against_measurements": {"summary": "Against measurements on dense films and bulk glasses of oxides and oxynitrides, this method's mean error, and its root-mean-square error in a change, were: density 1% low and 5% (45 cases); Young's modulus 18% low and 21% (29 cases); index 1% high and 3% (34 cases); dielectric constant κ 3% low and 37% (76 cases); Tauc gap 13% low and 23% (31 cases, and 1 with no value). Over amorphous materials of all sorts, they were 1% high and 2% for 50 bond lengths, and 1% high and 13% for 53 coordination numbers. No formation energy or thermal conductivity was compared.", "properties": {"density": {"bar": "met", "least_change_taken_as_resolved": "12%"}, "Young's modulus": {"bar": "missed, with an error in a change of 21% (23% among films), against a bar of 11% and 64% for predicting no change", "least_change_taken_as_resolved": "26%"}, "refractive index": {"bar": "missed, with an error in a change of 4.1% among films, against a bar of 3.5% and 19% for predicting no change", "least_change_taken_as_resolved": "7%"}, "dielectric constant κ": {"bar": "missed, with an error in a change of 37% (45% among films), against a bar of 15% and 90% for predicting no change", "least_change_taken_as_resolved": "45%"}, "Tauc gap": {"bar": "missed, with an error in a change of 23%, against a bar of 9% and 39% for predicting no change", "least_change_taken_as_resolved": "26%"}, "mean bond length": {"bar": "missed, with an error in a change of 2.7% among films, against a bar of 2% and 22% for predicting no change", "least_change_taken_as_resolved": "4%"}, "mean coordination number": {"bar": "missed, with an error in a change of 13% (15% among films), against a bar of 10% and 69% for predicting no change", "least_change_taken_as_resolved": "17%"}}}, "atoms_in_the_cell": {"Ba": 6, "O": 69, "P": 10, "Si": 19}, "density_g_per_cm3": 3.007, "youngs_modulus_gpa": 55.173, "mean_coordination": 4.714, "mean_bond_length_angstrom": 1.964, "formation_energy_ev_per_atom": -2.866, "static_dielectric_constant": 5.952, "refractive_index": 1.55, "tauc_gap_ev": 7.173, "bulk_modulus_gpa": 37.461, "shear_modulus_gpa": 21.99, "electronic_dielectric_constant": 2.371, "hse06_gap_between_levels_at_gamma_ev": 6.424, "failures": [], "structure_from_the_learned_potential": {"cubic_cell_side_angstrom": 11.517, "positions_angstrom": {"Ba": [[8.454, 3.545, 5.159], [10.794, 3.234, 1.162], [1.736, 4.158, 8.083], [5.121, 6.887, 0.623], [3.503, 6.378, 5.311], [6.539, 8.998, 2.943]], "O": [[4.517, 3.209, 1.804], [7.849, 7.885, 4.866], [6.784, 8.616, 6.995], [10.364, 11.349, 3.46], [10.862, 4.308, 3.656], [6.564, 1.721, 1.053], [3.042, 9.5, 0.739], [4.157, 8.585, 7.437], [9.172, 0.837, 1.377], [7.843, 0.5, 3.218], [8.333, 3.124, 2.521], [3.075, 10.527, 5.524], [1.543, 8.988, 7.756], [1.367, 10.57, 10.488], [8.934, 0.05, 8.38], [8.853, 2.036, 10.137], [1.567, 3.983, 11.042], [8.426, 6.682, 7.024], [5.936, 6.068, 9.819], [4.414, 1.974, 11.057], [2.825, 6.192, 11.403], [7.88, 8.791, 9.97], [5.952, 9.341, 0.211], [3.63, 3.773, 6.305], [1.021, 4.755, 5.651], [1.24, 8.092, 1.97], [3.844, 11.09, 10.272], [10.309, 6.978, 2.175], [10.368, 1.764, 5.076], [0.23, 1.05, 0.034], [0.907, 9.207, 5.219], [5.934, 2.501, 6.558], [5.981, 4.044, 11.301], [10.247, 5.762, 5.492], [3.045, 8.585, 9.805], [8.837, 9.891, 2.172], [2.132, 10.234, 3.073], [10.335, 4.116, 9.907], [0.812, 5.585, 1.283], [0.657, 6.425, 3.888], [5.236, 10.838, 6.676], [10.992, 10.465, 7.071], [11.442, 0.532, 9.085], [5.836, 9.938, 9.049], [7.94, 7.047, 1.309], [8.96, 3.19, 7.662], [7.843, 4.442, 9.719], [5.192, 10.881, 4.153], [9.743, 7.159, 9.408], [9.788, 5.838, 0.003], [5.658, 5.276, 2.72], [9.853, 8.323, 0.181], [0.563, 6.143, 10.323], [3.811, 8.109, 2.865], [5.287, 3.243, 4.174], [10.359, 9.716, 9.541], [4.201, 1.638, 8.476], [6.135, 6.366, 6.015], [2.063, 1.392, 9.826], [2.612, 6.554, 7.908], [3.295, 4.629, 3.436], [6.733, 1.392, 8.8], [0.359, 1.777, 2.942], [0.86, 0.277, 4.854], [7.501, 11.262, 10.618], [10.785, 7.924, 6.8], [4.047, 1.222, 5.442], [10.791, 5.588, 8.068], [5.582, 3.791, 8.84]], "P": [[9.368, 7.016, 0.921], [11.257, 1.097, 4.096], [9.109, 11.281, 2.546], [7.265, 7.345, 6.131], [1.55, 5.441, 11.372], [6.342, 4.661, 9.882], [11.5, 5.186, 4.672], [4.662, 4.208, 3.032], [4.455, 11.243, 5.376], [0.848, 0.518, 10.343]], "Si": [[2.628, 8.931, 2.208], [5.649, 2.316, 8.13], [9.051, 3.389, 9.199], [6.712, 9.82, 10.444], [7.857, 1.736, 2.027], [4.605, 2.78, 5.604], [3.682, 1.123, 9.923], [0.408, 6.792, 2.317], [9.432, 8.546, 10.134], [2.858, 9.882, 10.726], [0.313, 9.115, 6.729], [5.515, 9.444, 7.574], [8.03, 0.781, 9.515], [1.721, 10.455, 4.592], [10.397, 10.928, 8.48], [10.064, 6.509, 6.956], [10.54, 5.777, 9.806], [2.811, 8.074, 8.263], [5.397, 2.714, 0.557]]}}, "structure_relaxed_by_dft": {"cubic_cell_side_angstrom": 11.524, "positions_angstrom": {"Ba": [[8.476, 3.548, 5.163], [10.815, 3.248, 1.165], [1.707, 4.152, 8.085], [5.121, 6.89, 0.627], [3.51, 6.337, 5.328], [6.565, 9.039, 2.901]], "O": [[4.538, 3.212, 1.795], [7.806, 7.864, 4.861], [6.769, 8.607, 6.992], [10.387, 11.366, 3.48], [10.871, 4.307, 3.672], [6.577, 1.696, 1.068], [3.046, 9.492, 0.735], [4.151, 8.589, 7.444], [9.202, 0.843, 1.388], [7.868, 0.489, 3.22], [8.337, 3.129, 2.529], [3.082, 10.54, 5.526], [1.54, 8.999, 7.751], [1.365, 10.586, 10.513], [8.949, 0.079, 8.382], [8.827, 2.056, 10.156], [1.547, 3.984, 11.064], [8.43, 6.702, 7.025], [5.91, 6.055, 9.841], [4.433, 1.967, 11.058], [2.828, 6.18, 11.414], [7.887, 8.795, 9.969], [5.958, 9.345, 0.207], [3.618, 3.756, 6.304], [1.021, 4.771, 5.654], [1.241, 8.107, 1.982], [3.843, 11.087, 10.274], [10.313, 6.99, 2.167], [10.396, 1.773, 5.088], [0.199, 1.051, 0.032], [0.901, 9.231, 5.211], [5.935, 2.509, 6.56], [6.032, 4.014, 11.3], [10.256, 5.762, 5.5], [3.024, 8.585, 9.806], [8.886, 9.902, 2.176], [2.145, 10.25, 3.071], [10.334, 4.127, 9.918], [0.813, 5.602, 1.284], [0.641, 6.431, 3.893], [5.236, 10.84, 6.683], [10.993, 10.478, 7.072], [11.468, 0.532, 9.094], [5.844, 9.949, 9.05], [7.948, 7.055, 1.307], [8.983, 3.178, 7.667], [7.844, 4.467, 9.688], [5.208, 10.855, 4.165], [9.766, 7.176, 9.408], [9.793, 5.853, 11.524], [5.616, 5.295, 2.736], [9.857, 8.332, 0.177], [0.568, 6.143, 10.333], [3.82, 8.113, 2.871], [5.272, 3.248, 4.167], [10.362, 9.74, 9.548], [4.193, 1.63, 8.479], [6.136, 6.34, 6.058], [2.064, 1.396, 9.869], [2.596, 6.553, 7.908], [3.263, 4.597, 3.416], [6.726, 1.383, 8.797], [0.352, 1.791, 2.943], [0.885, 0.301, 4.849], [7.51, 11.266, 10.62], [10.797, 7.929, 6.794], [4.079, 1.209, 5.427], [10.794, 5.595, 8.074], [5.584, 3.783, 8.852]], "P": [[9.372, 7.029, 0.916], [11.278, 1.111, 4.102], [9.147, 11.29, 2.554], [7.25, 7.336, 6.14], [1.549, 5.443, 11.381], [6.346, 4.658, 9.885], [11.504, 5.195, 4.679], [4.64, 4.205, 3.027], [4.468, 11.236, 5.377], [0.846, 0.523, 10.364]], "Si": [[2.637, 8.94, 2.212], [5.641, 2.312, 8.133], [9.053, 3.398, 9.205], [6.719, 9.825, 10.442], [7.875, 1.731, 2.037], [4.607, 2.774, 5.599], [3.682, 1.116, 9.932], [0.406, 6.806, 2.32], [9.442, 8.561, 10.133], [2.853, 9.882, 10.731], [0.309, 9.13, 6.724], [5.51, 9.447, 7.579], [8.028, 0.79, 9.519], [1.731, 10.472, 4.591], [10.408, 10.952, 8.484], [10.066, 6.52, 6.96], [10.547, 5.786, 9.815], [2.8, 8.076, 8.262], [5.419, 2.7, 0.555]]}}, "run_times": ["melt and quench on the learned potential PET-MAD-S 1.6 (with VASP's single points, to correct its pressure), 6 runs (99 to 104 atoms): 3,938 to 4,730 s each on 4 vCPUs (Intel Xeon).", "r²SCAN+rVV10 relaxation in VASP, 6 runs (99 to 104 atoms): 320 to 823 s each on 16 vCPUs (AMD EPYC, Intel Xeon).", "r²SCAN response to a field in VASP, 4 runs (99 to 104 atoms): 943 to 2,120 s each on 16 vCPUs (AMD EPYC, Intel Xeon).", "r²SCAN+rVV10 force constants in VASP, 4 runs (99 to 104 atoms): 513 to 1,246 s each on 16 vCPUs (AMD EPYC, Intel Xeon).", "r²SCAN+rVV10 elastic constants in VASP, 6 runs (99 to 104 atoms): 764 to 2,545 s each on 16 vCPUs (AMD EPYC, Intel Xeon).", "HSE06 levels in VASP, 4 runs (99 to 104 atoms): 172 to 227 s each on 16 vCPUs (AMD EPYC, Intel Xeon).", "r²SCAN optical spectrum in VASP, 4 runs (99 to 104 atoms): 457 to 708 s each on 16 vCPUs (AMD EPYC, Intel Xeon).", "r²SCAN response to a field in VASP (again, by damped steps, as the Born charges had missed their sum rule), 3 runs (99 to 104 atoms): 1,161 to 2,563 s each on 16 vCPUs (AMD EPYC, Intel Xeon)."]}